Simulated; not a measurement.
{"formula": "Ba2AcRhO6", "space_group": "C2/m", "property": "band gap", "method": {"name": "HSE06, without phonons or spin–orbit coupling", "program": "dft", "known_error": "In our one test on a magnet of a 4d or 5d metal HSE06's gap was about 2 eV wider than the measured one, and in 44 magnetic insulators of 3d metals it missed by 0.7 eV on average."}, "notes": ["HSE06 with spin–orbit coupling isn't set up here for magnets.", "Spin–orbit coupling, which is left out, may change this gap.", "Coordinates of k are in the reciprocal axes of the conventional cell.", "The remaining notes are on the crystal's structure and ground state.", "Without a U, r²SCAN can turn an insulating oxide or halide with moments into a metal.", "The magnetic orders were compared without spin–orbit coupling, which is strong on Rh, and can change which is lowest.", "r²SCAN can give a metal moments that are too large, or that the real one lacks, and can choose the wrong order."], "caution": "Some of these results are doubtful; see the notes after them.", "values": {"band_gap_eV": 0.97, "gap_type": "direct", "valence_top_at": "zone-boundary point k = (0.5, 0.5, −0.5)", "conduction_bottom_at": "zone-boundary point k = (0.5, 0.5, −0.5)", "least_direct_gap_eV": 0.97, "band_gap_with_spin_orbit_eV": null}, "structure": {"cell": {"a": 10.472, "b": 6.072, "c": 6.213, "beta": 124.91}, "sites": [["Ba", "4i", 0.2564, 0, 0.7654], ["Rh", "2a", 0, 0, 0], ["Ac", "2d", 0, 0.5, 0.5], ["O", "4i", 0.2191, 0, 0.2861], ["O", "8j", 0.0378, 0.2301, 0.8167]], "relaxed_in": "r²SCAN", "starting_structure": "a calculated one from the Alexandria database"}, "ground_state": {"method": "r²SCAN", "program": "dft", "energy_above_hull_meV_per_atom": 31, "band_gap_eV": 0.0, "band_gap_with_spin_orbit_eV": 0.0, "magnetic_order": "ferromagnetic"}, "notes_on_the_results": {"notes": ["Both edges belong to the minority spin.", "The valence bands are as high at a point near k = (0.33, 0.43, −0.47), to within 0.01 eV.", "HSE06 can hold up moments and open a false gap in a compound of a 4d or 5d metal that is really a metal, as many ruthenates and molybdates are.", "The structure was relaxed as a metal's, since r²SCAN leaves it no gap."]}, "run_times": {"this_property": ["HSE06 single point with band energies, 3 runs (10 atoms, 105 k-points, spin-polarised): from 93 s to 2.0 min (both of those: bands at 11 k-points) on 16 vCPUs (Intel Xeon), summing to 5.4 min.", "PBEsol+U single point, 6 runs (10 atoms, 16 k-points, spin-polarised): 11 to 20 s each on 4 vCPUs (Intel Xeon), summing to 1.7 min.", "PBEsol+U search for the lowest filling of the orbitals (10 atoms, 16 k-points, spin-polarised, light settings): 74 s on 4 vCPUs (Intel Xeon).", "Together these used 98 vCPU-minutes."]}}